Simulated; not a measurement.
{"formula": "In3AlN4", "space_group": "Cm", "property": "electric field gradients and quadrupole couplings", "method": {"name": "r²SCAN", "program": "dft", "known_error": "In our tests on 74 crystals, 83 quadrupole couplings of various elements lay typically 10% from the measured ones, and within 25% four times in five, though small ones can be far off."}, "notes": ["The gradients are for atoms at rest. Vzz is the tensor's principal value of largest size. A coupling is the size of eQVzz/h, for the isotope's tabulated quadrupole moment Q (Stone, IAEA, INDC(NDS)-0833, 2021). A site's number counts its element's sites in the structure's order.", "Spin–orbit coupling is left out, which can move the gradients at and beside In. In our tests it moved some heavy elements' by next to nothing, and Bi's in Bi₂Se₃ by over half."], "caution": "Some of these results are doubtful; see the notes after them.", "values": {"sites": {"In1": {"Vzz_1e21_V_per_m2": -3.73, "asymmetry": 0.9, "isotope": "115In", "quadrupole_coupling_size_MHz": 69.6, "highest_NQR_line_MHz": 10.8}, "In2": {"Vzz_1e21_V_per_m2": -4.7, "asymmetry": 0.49, "isotope": "115In", "quadrupole_coupling_size_MHz": 87.7, "highest_NQR_line_MHz": 14.3}, "In3": {"Vzz_1e21_V_per_m2": -4.92, "asymmetry": 0.72, "isotope": "115In", "quadrupole_coupling_size_MHz": 91.8, "highest_NQR_line_MHz": 14.6}, "Al": {"Vzz_1e21_V_per_m2": -1.0, "asymmetry": 0.56, "Vzz_axis": "at 36° to its shortest bond (to N)", "isotope": "27Al", "quadrupole_coupling_size_MHz": 3.55, "highest_NQR_line_MHz": 1.01}, "N1": {"Vzz_1e21_V_per_m2": -1.09, "asymmetry": 0.96, "isotope": "14N", "quadrupole_coupling_size_MHz": 0.536, "highest_NQR_line_MHz": 0.532}, "N2": {"Vzz_1e21_V_per_m2": 0.69, "asymmetry": 0.2, "isotope": "14N", "quadrupole_coupling_size_MHz": 0.342, "highest_NQR_line_MHz": 0.274}, "N3": {"Vzz_1e21_V_per_m2": -0.5, "asymmetry": 0.21, "isotope": "14N", "quadrupole_coupling_size_MHz": 0.248, "highest_NQR_line_MHz": 0.199}, "N4": {"Vzz_1e21_V_per_m2": -0.5, "asymmetry": 0.7, "isotope": "14N", "quadrupole_coupling_size_MHz": 0.245, "highest_NQR_line_MHz": 0.227}}}, "structure": {"cell": {"a": 12.596, "b": 3.421, "c": 5.952, "beta": 117.86}, "sites": [["In", "2a", 0, 0, 0], ["In", "2a", 0.2424, 0, 0.9055], ["In", "2a", 0.4867, 0, 0.4897], ["Al", "2a", 0.7442, 0, 0.4169], ["N", "2a", 0.1964, 0, 0.2227], ["N", "2a", 0.4326, 0, 0.0973], ["N", "2a", 0.6818, 0, 0.6555], ["N", "2a", 0.9157, 0, 0.5901]], "relaxed_in": "r²SCAN", "starting_structure": "an ordered model of a disordered alloy, made by putting other elements into a structure from the Materials Project or the Crystallography Open Database and relaxing it with the learned potential PET-OMat"}, "ground_state": {"method": "r²SCAN", "program": "dft", "energy_above_hull_meV_per_atom": 69, "magnetic_order": "none"}, "notes_on_the_results": {"notes": ["By Löwdin's projections, Al's p orbital along the axis of Vzz holds 0.45 electrons, and the two across it 0.44 each on average. These counts move charge from anions to cations, so they compare only between sites with like neighbours, and to about 0.03 electron. In our tests an imbalance of under 0.2 electron followed the gradient poorly.", "Where the asymmetry is near 1, Vzz's sign and axis say little.", "The remaining notes are on the crystal's structure and ground state.", "At its size, the gap in r²SCAN is typically 20 to 40% too narrow, by our tests, and can be under half the real one."]}, "run_times": {"this_property": ["r²SCAN single point with electric field gradients (8 atoms, 384 k-points): 16 s on 4 vCPUs (AMD EPYC).", "r²SCAN single point (8 atoms, 384 k-points): 16 s on 4 vCPUs (AMD EPYC).", "Together these used 2.1 vCPU-minutes."]}}